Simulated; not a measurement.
{"formula": "Mg2B2O5", "space_group": "P-1", "property": "point defect", "of": {"defect": "Be on B's site", "site": ["B", "2i", 0.1644, 0.1205, 0.8308]}, "method": {"name": "HSE06 supercell at one k-point, with the atoms held where r²SCAN left them after a search in PBEsol, and corrected for its size", "program": "VASP 6.6.1, with our DFT code for the band gap and the permittivities, and pydefect 0.10.1 for the correction", "known_error": "Only two deep acceptors' levels were checked, which were 0.06 and 0.13 eV deeper than measured; it binds localised holes less deeply than our study in r²SCAN, by up to 2 eV in the widest gaps."}, "notes": ["This Be has no valence electron left to give once the defect's charge is −1, so at +1 the further holes are on the host's atoms. Only the nearest neighbours are listed, so longer bonds may be left out.", "The remaining notes are on the crystal's structure and ground state.", "The gap in r²SCAN is typically 20 to 30% too narrow, by our tests."], "caution": "Some of these results are doubtful; see the notes after them.", "structure": {"cell": {"a": 3.111, "b": 6.162, "c": 9.202, "alpha": 104.43, "beta": 90.26, "gamma": 92.08}, "sites": [["Mg", "2i", 0.2313, 0.2098, 0.3543], ["Mg", "2i", 0.2657, 0.6271, 0.8973], ["B", "2i", 0.1644, 0.1205, 0.8308], ["B", "2i", 0.1995, 0.6817, 0.3569], ["O", "2i", 0.0632, 0.8618, 0.3001], ["O", "2i", 0.2357, 0.3042, 0.9466], ["O", "2i", 0.2416, 0.4775, 0.2583], ["O", "2i", 0.2708, 0.7249, 0.5053], ["O", "2i", 0.2771, 0.9069, 0.8197]], "relaxed_in": "r²SCAN", "starting_structure": "a measured one from the Crystallography Open Database"}, "values": {"host_band_gap_eV": 7.17, "stable_charges": [1, 0, -1], "further_charges_may_be_stable": true, "transition_levels": [{"charges": "+1/0", "above_valence_band_eV": 0.69, "below_conduction_band_eV": 6.48}, {"charges": "0/-1", "above_valence_band_eV": 1.27, "below_conduction_band_eV": 5.91}]}, "ground_state": {"method": "r²SCAN", "program": "our DFT code", "energy_above_hull_meV_per_atom": 0, "magnetic_order": "none"}, "notes_on_the_results": {"notes": ["Charges from +3 to −1 were calculated, in a supercell of 108 atoms whose images lie 10.3 Å apart. There, at one mean-value k-point, away from Γ, VASP relaxed 15 defect structures with PBEsol, and then, with r²SCAN, the best at each charge that the defect held. A relaxation stops, often at its first step in the second functional, once it is predicted to gain under 4 meV more in the first or 8 meV in the second, and that gain is counted. One that runs out of steps may have up to 50 meV left. The size correction (after Kumagai and Oba) uses a static permittivity of 6.2 to 7.3 by axis. Of two sites it is on the one that is lowest at a charge of −1, by 0.34 eV in PBEsol. Its other charges were started only there, and on another site its levels may differ.", "VASP then ran HSE06 on three of the defect's structures and on the perfect cell, with the atoms held. Those are the states that were stable in r²SCAN or might become so, and the hybrid hasn't tested any other charge. The valence-band top is the perfect cell's highest level, moved by r²SCAN's step from its k-point to the true top, and the gap of 7.2 eV is HSE06's by our DFT code.", "As the Fermi level rises through the gap, the defect's charge goes from +1 to 0, then −1. (+1/0) lies 0.69 eV above the valence-band top and 6.48 eV below the conduction-band bottom. (0/−1) lies 1.27 eV above the valence-band top and 5.91 eV below the conduction-band bottom.", "Counting from the valence-band top, the study from r²SCAN's energies, in the same gap, has (0/−1) at 2.24 eV. That study's energy at a charge of 0 isn't plain r²SCAN's, whose self-interaction tends to spread a carrier. The trapped hole's energy is taken from its orbital, as calculated in the same structure without that carrier.", "At a charge of −1, it has 3 O at 1.50 to 1.58 Å, where B had 3 O at 1.35 to 1.42 Å. At a charge of 0, with one unpaired electron and 80% of the atoms' spin on one O, it has 3 O at 1.46 to 1.56 Å, where B had 3 O at 1.35 to 1.42 Å. At a charge of +1, it has 4 O at 1.50 to 1.68 Å, where B had 3 O at 1.35 to 1.42 Å, and lies 0.6 Å off the site, and two O have formed a bond of 1.53 Å.", "With self-interaction taken out, the study in r²SCAN traps a hole 2.24 eV from the valence-band top, at a charge of 0. Methods can differ by half an eV or more on such a carrier, even on one structure.", "No starting structure put a second hole into the first one's distortion, so a state with two may lie lower than any here, which would deepen its level or add one.", "In the study in r²SCAN, the last hole at a charge of +1 is bound hardly more deeply, if at all, than one that traps itself in the perfect crystal, which gains 1.12 eV with its self-interaction avoided. So it may belong or pass to the host, and that charge may not be stable. HSE06 often makes so wide a gap too narrow, by a few tenths of an eV or, in the widest, by over 2 eV, so levels may lie further from one edge or both than is given, and one just inside the true gap may be missed."]}, "run_times": {"this_property": ["Our DFT code, r²SCAN single point (18 atoms, 60 k-points): 12 s on 4 vCPUs (AMD EPYC).", "Our DFT code, HSE06 single point with band energies (18 atoms, 30 k-points, bands at 1 k-point): 47 s on 16 vCPUs (AMD EPYC).", "Our DFT code, r²SCAN single point with band energies (18 atoms, 120 k-points, bands at 4 k-points): 9 s on 16 vCPUs (AMD EPYC).", "Our DFT code, r²SCAN DFPT Γ-point phonons, permittivity and Born charges with their ground state (18 atoms, 60 k-points, further k-points of its own for the field's response): 32 s on 16 vCPUs (AMD EPYC).", "pydefect, finite-size charge corrections, 25 runs: 2 to 6 s each on 4 vCPUs (AMD EPYC), summing to 79 s.", "Its runs, timed or not, include those on the perfect crystal, and the semilocal search for the defect's structures."]}}